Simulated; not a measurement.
{"formula": "Nb3Zn", "space_group": "Pm-3m", "property": "relaxed structure and formation energy", "method": {"name": "r²SCAN", "program": "dft", "known_error": "On alloys and other crystals with few anions or none in our tests, it missed measured formation enthalpies by 0.05 eV per atom and volumes by 1.5% on average. Its competing phases and elements may have used any of our builds. Put on one zero, their energies agreed within 0.13 meV per atom in nine of ten, but about one magnetic run in fifty ended in another state."}, "notes": ["A learned potential took the relaxation's first steps, and DFT finished it. No distortion of lower symmetry was looked for, except any that an order of spins or orbitals brings, so the crystal may be unstable against one.", "The hull is built from a list of measured and predicted phases of these elements, in the same method. Most of those were relaxed by a learned potential and then loosely by DFT, which in a few left the potential's cell as it was.", "In our tests the cohesive energies of 22 transition metals missed by 0.4 eV per atom on average, and a compound carries its elements' errors in proportion.", "The states at the Fermi level are averaged over about 0.1 eV.", "The formation energy is relative to bcc Nb and hcp Zn.", "Our list of phases has no other structure of this formula, so none was compared."], "structure": {"cell": {"a": 4.08}, "sites": [["Nb", "3c", 0, 0.5, 0.5], ["Zn", "1a", 0, 0, 0]], "relaxed_in": "r²SCAN", "before_relaxation": {"source": "a calculated one from the Alexandria database", "space_group": "Pm-3m", "cell": {"a": 4.105}, "sites": [["Nb", "3c", 0, 0.5, 0.5], ["Zn", "1a", 0, 0, 0]]}}, "values": {"formation_energy_eV_per_atom": 0.009, "energy_above_hull_meV_per_atom": 104, "cohesive_energy_eV_per_atom": 5.18, "band_gap_eV": 0.0, "states_at_fermi_level_per_eV_per_atom": 1.34, "unenhanced_sommerfeld_coefficient_mJ_per_K2_per_mol_of_atoms": 3.15, "density_g_per_cm3": 8.41, "volume_Å3_per_atom": 16.98, "magnetic_order": "none", "dimensions_of_bonding": 3, "is_polar": false, "nearest_neighbours_Å": {"Nb–Nb": 2.89, "Nb–Zn": 2.89}, "neighbours": {"Nb": "8 Nb at 2.89 Å and 4 Zn at 2.89 Å [cuboctahedron]", "Zn": "12 Nb at 2.89 Å [cuboctahedron]"}, "lowest_mixture_of_other_formulas": [{"formula": "Nb", "share_of_atoms": 0.536}, {"formula": "Nb6Zn7", "space_group": "R-3m", "share_of_atoms": 0.464, "formation_energy_eV_per_atom": -0.204, "structure_is_from": "the Materials Project"}], "energy_above_that_mixture_meV_per_atom": 104}, "notes_on_the_results": {"notes": ["No lower state came from starting with parallel or opposed spins."]}, "run_times": {"relaxation_and_ground_state": ["The learned potential PET-MAD, first guess at the structure, which DFT may not use (4 atoms): 13 s on 4 vCPUs (AMD EPYC).", "r²SCAN single point, 10 runs: from 3 s (4 atoms, 500 k-points, spin-polarised, light settings) to 13 s (8 atoms, 216 k-points, spin-polarised, light settings) on 4 vCPUs, summing to 78 s.", "r²SCAN relaxation, 2 runs (4 atoms, 4 steps): 7 s (9×9×9 k-mesh) and 13 s (3,456 k-points) on 4 vCPUs (Intel Xeon).", "r²SCAN single point with band energies (4 atoms, 686 k-points, bands at 140 k-points): 7 s on 4 vCPUs (Intel Xeon).", "Together these used 7.9 vCPU-minutes."]}}